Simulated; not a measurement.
{"step": "CH3N(CH2)CH2CH2N(CH3)CH3* → CH3N(CH3)CH2CH2NCH3* + CH2*", "face": "CoSi₂(111)", "about": "Part of a network of reactions for the thermal atomic layer deposition of CoSi2 on itself. The slab was cut from the crystal at rev-vdW-DF2's lattice (a = 5.349 Å), and is 10.7 Å thick, with its lowest 50% of atoms held and Si outermost. In rev-vdW-DF2 it had the lowest surface energy of 18 endings of 9 low-index faces that aren't polar, each in its smallest cell, at chemical potentials midway between those of the film's equilibria with its two neighbouring solids. In rev-vdW-DF2's tests of this slab with Cl, CO and an adatom, a finer k-mesh than the energies' moved an energy of adsorption by up to 0.02 eV (1.6%), a wider cell (where the site was the same) by 0.01 eV (1.2%), and more held layers by 0.09 eV (7.5%), where the percentages are of those energies' mean size.", "method": "Plane-wave PAW DFT in our DFT code. rev-vdW-DF2 made the structures and vibrations, from starts that learned potentials proposed, and r²SCAN+rVV10, optB88-vdW and RPBE are single points on those structures. optB88-vdW is close kin to rev-vdW-DF2, so their agreement shows little, and RPBE has no dispersion, so it binds large fragments too weakly. A star marks what is adsorbed. Each fragment is alone in its cell on a clean face, where a film that grows is crowded and rough. Energies are electronic, with no zero-point energy unless they say so. The slab is Co36Si72, with its lowest 54 atoms held, in a cell of 1.12 nm² by 30 Å, with a dipole correction. Its k-mesh is 2×2 shifted for structures and 3×3 shifted for energies, which are extrapolated from a Gaussian smearing of 0.2 eV. Each energy had a search for lower electronic states. rev-vdW-DF2's also tested for a magnet, and the other methods have spin only where it found one. Wavenumbers are with the slab held still, so by the reduced mass the stretch of a bond to one of its atoms is too low, by up to about half where that atom is much the lighter. Reactants and products are each at their lowest found, and apart, from runs that aren't among those timed here. Atoms count as bonded within 1.22 times the sum of their covalent radii plus 0.1 Å, and hollows of different stacking aren't told apart.", "search": "The learned potential PET-MAD began 18 scans and 40 guesses with the bonds half made, and refined the lowest, which it also tried at 24 other places. Another learned potential climbed from 32 copies of the lowest tops. DFT tried 2 of the lowest paths, and a lower one may exist. Moves between sites and conformers are taken to be faster than the step. One calculator jumped between all these structures, which is the likely cause of any warning on its trajectory's energy.", "known_errors": ["Against 15 barriers of small molecules on Ru, Rh, Ir and NiAl, derived from measurements (three are those of functionals that match molecular beams, one of them RPBE), the mean absolute error was 0.41 eV (46% of the mean size) in rev-vdW-DF2, 0.50 (55%) in r²SCAN+rVV10, 0.35 (39%) in optB88-vdW and 0.16 (18%) in RPBE. On average rev-vdW-DF2 put the 7 from the gas 0.56 eV (77%) too low, the 5 splittings on the surface 0.29 eV (31%) too low and the 3 recombinations 0.28 eV (22%) too high. In rev-vdW-DF2, 29 differences between them of over 0.2 eV (0.87 on average) were 58% off, and 86% had the right sign. So rev-vdW-DF2 missed our pass mark (0.2 eV and 25%, with differences under 50% off and 85% right in sign). RPBE met it. Trends between faces are barely tested. No measured case had a halogen, a precursor or a large ligand, or was on Mo or a silicide.", "A random 162 steps were searched again on PET-MAD alone, about three times as hard and from another seed. In rev-vdW-DF2 its top was over 0.1 eV lower (about 14% of a typical barrier) in 24, and that much higher in 11. Only 10 of the lower ones were converged saddles that lead to the products, and those were at most 0.5 eV lower.", "As a test of the program alone, VASP made r²SCAN+rVV10 single points on the same structures for 1099 steps of smaller fragments without spin. Its barriers differed from our DFT code's by a mean 0.004 eV (0.6% of their mean size), and by at most 0.03."], "outcome": "The top is a saddle that was converged on DFT's forces, with a negative curvature along its mode. DFT relaxations from its two sides gave the structures before and after it. Those could stop at 0.05 eV/Å, so either may be a shelf and no true minimum.", "top_above_the_reactants_eV": {"rev-vdW-DF2": 0.57, "r²SCAN+rVV10": 0.55, "optB88-vdW": 0.54, "RPBE": 0.57, "range": "0.03 eV, 5% of their mean size (0.03 eV without RPBE)"}, "reaction_energy_eV": {"rev-vdW-DF2": -0.54, "r²SCAN+rVV10": -0.71, "optB88-vdW": -0.57, "RPBE": -0.56, "range": "0.17 eV, 29% of their mean size (0.17 eV without RPBE)", "signs": "agree"}, "rates": {"about": "By transition-state theory, at kT/h over the highest in free energy of the top and the two sides, with no tunnelling, diffusion or count of equivalent paths. Where two fragments meet, a constant is per site, and is to be multiplied by both coverages. The adsorbate's atoms vibrate harmonically on a rigid slab, with imaginary modes and those under 50 cm⁻¹ raised to that, which understates the entropy of what is loosely bound.", "°C": [200, 300, 400], "forward": {"rev-vdW-DF2_zero_point_change_to_the_top_eV": -0.1, "rev-vdW-DF2_prefactor_over_the_top_at_300_°C_per_s": "1.4e+13", "log10_rate_constant_per_s": {"rev-vdW-DF2": [8.0, 9.0, 9.7], "r²SCAN+rVV10": [8.2, 9.1, 9.8], "optB88-vdW": [8.4, 9.3, 9.9], "RPBE": [8.1, 9.0, 9.7], "range": [0.4, 0.3, 0.2], "range_without_RPBE": [0.4, 0.3, 0.2]}}, "backward": {"rev-vdW-DF2_zero_point_change_to_the_top_eV": -0.03, "rev-vdW-DF2_prefactor_over_the_top_at_300_°C_per_s": "4.5e+12", "log10_rate_constant_per_s": {"rev-vdW-DF2": [1.1, 3.2, 4.6], "r²SCAN+rVV10": [-0.5, 1.8, 3.4], "optB88-vdW": [1.1, 3.2, 4.6], "RPBE": [0.9, 3.0, 4.5], "range": [1.6, 1.4, 1.2], "range_without_RPBE": [1.6, 1.4, 1.2]}}}, "in_rev-vdW-DF2": {"apart": {"CH3N(CH2)CH2CH2N(CH3)CH3*": "C to 1 Co; N to 1 Si (×2)", "CH2*": "C to 1 Co and 1 Si", "CH3N(CH3)CH2CH2NCH3*": "N to 1 Co and 1 Si; N to 1 Si"}, "along_the_path": {"before": {"eV_against_the_top_on_the_structures_mesh": -0.55, "parting_C1–N4_Å": 1.53, "bonded": "C to 1 Co and 1 Si; N to 1 Si (×2)"}, "top": {"eV_against_the_top_on_the_structures_mesh": 0.0, "parting_C1–N4_Å": 2.1, "bonded": "C to 1 Co and 2 Si; N to 1 Si (×2)"}, "after": {"eV_against_the_top_on_the_structures_mesh": -0.98, "parting_C1–N4_Å": 3.19, "bonded": "C to 1 Co and 1 Si; N to 1 Si (×2)"}}, "at_the_top": {"bonds_to_the_slab_Å": {"C1–Co(s)": [1.93], "C1–Si(s)": [2.36, 2.4], "N4–Si(s)": [1.84], "N15–Si(s)": [2.14]}, "own_bonds_Å": {"N4–C5": 1.46, "N4–C9": 1.46, "C9–C12": 1.54, "C12–N15": 1.5, "N15–C16": 1.48, "N15–C20": 1.49}, "bader_charge_e": -0.82, "bader_charges_e": {"C1": -0.34, "N4": -1.23, "C5": 0.32, "C9": 0.33, "C12": 0.27, "N15": -1.06, "C16": 0.28, "C20": 0.27}, "work_function_eV": {"clean": 5.15, "with_it": 3.39}, "d_band_centre_of_the_bonded_atoms_when_clean_eV": -1.26, "largest_move_of_a_slab_atom_Å": 0.22, "wavenumbers_cm-1": "335i 83 93 110 138 164 181 211 213 249 254 264 283 296 302 371 427 452 471 515 534 683 762 845 901 904 959 1002 1009 1026 1029 1074 1092 1107 1139 1156 1180 1212 1277 1304 1329 1330 1366 1385 1390 1400 1406 1416 1424 1430 1433 1437 1441 1458 2891 2901 2905 2916 2924 2939 2944 2945 2958 2995 2995 3010 3026 3037 3041", "structure_Å": "C1 0.00 0.00 1.32; H2 -0.67 -0.17 2.18; H3 0.82 0.69 1.58; N4 1.28 -1.56 1.92; C5 0.49 -2.53 2.66; H6 -0.45 -2.74 2.12; H7 0.24 -2.13 3.66; H8 1.03 -3.49 2.78; C9 2.44 -1.04 2.63; H10 2.12 -0.72 3.64; H11 2.77 -0.15 2.08; C12 3.61 -2.04 2.72; H13 3.76 -2.35 3.77; H14 3.38 -2.95 2.14; N15 4.93 -1.54 2.22; C16 5.25 -0.19 2.76; H17 4.64 0.58 2.28; H18 6.30 0.03 2.53; H19 5.10 -0.17 3.85; C20 5.97 -2.49 2.68; H21 6.06 -2.44 3.78; H22 6.93 -2.23 2.21; H23 5.69 -3.50 2.37; Co(s) -0.60 -0.41 -0.46; Si(s) -0.67 1.85 0.02; Si(s) 1.31 -1.57 0.08; Si(s) 4.99 -1.49 0.09"}}, "run_times": ["a search for a fragment's poses with the learned potential PET-MAD (131 atoms): 1,057 s on 16 vCPUs (AMD EPYC).", "a search for a step's saddles with the learned potential PET-MAD (131 atoms): 1,997 s on 16 vCPUs (AMD EPYC).", "rev-vdW-DF2 search for a saddle and its ends in our DFT code, with the learned potential PET-MAD choosing the steps (131 atoms): 506 s on 16 vCPUs (AMD EPYC).", "rev-vdW-DF2 relaxation of a slab in our DFT code (108 atoms): 32 s on 16 vCPUs (AMD EPYC).", "rev-vdW-DF2 single point on a slab in our DFT code, with a search for lower electronic states, 3 runs (108 to 131 atoms): 27 to 418 s each on 16 vCPUs (AMD EPYC).", "r²SCAN+rVV10 single point on a slab in our DFT code, with a search for lower electronic states, 2 runs (108 to 131 atoms): 159 to 193 s each on 16 vCPUs (AMD EPYC).", "optB88-vdW single point on a slab in our DFT code, with a search for lower electronic states, 2 runs (108 to 131 atoms): 43 to 93 s each on 16 vCPUs (AMD EPYC, Intel Xeon).", "RPBE single point on a slab in our DFT code, with a search for lower electronic states, 2 runs (108 to 131 atoms): 38 to 48 s each on 16 vCPUs (AMD EPYC).", "searches for saddles and their ends with a learned potential, and not DFT (131 atoms): 23 s on one shared H100.", "rev-vdW-DF2 force constants of an adsorbate by finite differences in our DFT code, 4 runs (131 atoms): 661 to 1,554 s each on 16 vCPUs (AMD EPYC, Intel Xeon)."]}